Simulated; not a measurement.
{"series": "Ions by the loss of X from Si(OAc)X3, in the gas", "what_changes": "the ligand X", "about": "These values are gathered from the members' own records, and the series may have further members that aren't given here. A pair of members is compared in the methods that have both. The methods disagree on it if two put it in opposite orders, each by more than any stated margin, and it's otherwise too close to tell if one is within that margin. Signs are counted likewise. A percentage is null where the mean size is within the margin. Agreement between methods doesn't show that they're right.", "quantities": [{"quantity": "the threshold at 0 K of dissociative attachment, with the electron on what is lost, in eV", "methods_and_checks": ["A threshold is the least energy that an electron has to bring for the parts at rest, with no barrier or resonance calculated, and a negative one means that the step gives out energy. Single points in PySCF, in a triple-zeta basis with diffuse functions (quadruple zeta for CCSD(T)), on ωB97X-D3(BJ) structures, with a shared spin–orbit shift and, unless the value is vertical, zero-point energy. A member may never have been made. Each ion has the lowest form that any start reached. Other isomers weren't searched for, and may lie lower. Thresholds of attachment aren't checked against measurements."], "members": [{"member": "e⁻ + SiH3(OAc) → SiH2(OAc) + H⁻ (X = H)", "ωB97M-V": 3.23, "PBE0-D3(BJ)": 3.18, "r²SCAN-D4": 3.09, "B2GP-PLYP-D3(BJ)": 3.38, "CCSD(T)": 3.27}, {"member": "e⁻ + SiMe3(OAc) → SiMe2(OAc) + CH3⁻ (X = Me)", "ωB97M-V": 3.91, "PBE0-D3(BJ)": 3.88, "r²SCAN-D4": 3.75, "B2GP-PLYP-D3(BJ)": 3.94, "CCSD(T)": 3.87}, {"member": "e⁻ + SiF3(OAc) → SiF2(OAc) + F⁻ (X = F)", "ωB97M-V": 3.67, "PBE0-D3(BJ)": 3.49, "r²SCAN-D4": 3.53, "B2GP-PLYP-D3(BJ)": 3.58, "CCSD(T)": 3.72}, {"member": "e⁻ + SiCl3(OAc) → SiCl2(OAc) + Cl⁻ (X = Cl)", "ωB97M-V": 1.25, "PBE0-D3(BJ)": 1.11, "r²SCAN-D4": 1.05, "B2GP-PLYP-D3(BJ)": 1.18, "CCSD(T)": 1.26}, {"member": "e⁻ + Si(OMe)3(OAc) → Si(OMe)2(OAc) + OCH3⁻ (X = OMe, methoxo)", "ωB97M-V": 3.51, "PBE0-D3(BJ)": 3.33, "r²SCAN-D4": 3.28, "B2GP-PLYP-D3(BJ)": 3.53}], "agreement": {"margin": 0.05, "all methods": {"on_each_member's_sign": {"agree": 5, "disagree": 0}, "on_each_pair's_order": {"agree": 9, "disagree": 0, "too_close_to_tell": 1}}, "PBE0-D3(BJ) against ωB97M-V": {"on_each_member's_sign": {"agree": 5, "disagree": 0}, "on_each_pair's_order": {"agree": 10, "disagree": 0}, "mean_difference": -0.116, "mean_absolute_difference_as_percent_of_the_mean_size": 3.7, "mean_absolute_difference_in_changes_between_members_as_percent_of_their_mean_size": 7.5}, "r²SCAN-D4 against ωB97M-V": {"on_each_member's_sign": {"agree": 5, "disagree": 0}, "on_each_pair's_order": {"agree": 10, "disagree": 0}, "mean_difference": -0.174, "mean_absolute_difference_as_percent_of_the_mean_size": 5.6, "mean_absolute_difference_in_changes_between_members_as_percent_of_their_mean_size": 4.2}, "B2GP-PLYP-D3(BJ) against ωB97M-V": {"on_each_member's_sign": {"agree": 5, "disagree": 0}, "on_each_pair's_order": {"agree": 9, "disagree": 0, "too_close_to_tell": 1}, "mean_difference": 0.008, "mean_absolute_difference_as_percent_of_the_mean_size": 2.3, "mean_absolute_difference_in_changes_between_members_as_percent_of_their_mean_size": 10.1}, "CCSD(T) against ωB97M-V": {"on_each_member's_sign": {"agree": 4, "disagree": 0}, "on_each_pair's_order": {"agree": 6, "disagree": 0}, "mean_difference": 0.015, "mean_absolute_difference_as_percent_of_the_mean_size": 1.2, "mean_absolute_difference_in_changes_between_members_as_percent_of_their_mean_size": 3.6}}}, {"quantity": "the threshold at 0 K of dissociative ionisation, in eV", "methods_and_checks": ["A threshold is the least energy that an electron has to bring for the parts at rest, with no barrier or resonance calculated, and a negative one means that the step gives out energy. Single points in PySCF, in a triple-zeta basis with diffuse functions (quadruple zeta for CCSD(T)), on ωB97X-D3(BJ) structures, with a shared spin–orbit shift and, unless the value is vertical, zero-point energy. A member may never have been made. Each ion has the lowest form that any start reached. Other isomers weren't searched for, and may lie lower. The check that follows covers only the members that are marked as within it. On 16 measured thresholds of dissociative ionisation (of halomethanes, three hydrides and three carbonyls), ωB97M-V is off by a mean of 0.25 eV (2.1%), which passes the limit of 3% that was set beforehand, as do its trends."], "members": [{"member": "e⁻ + SiH3(OAc) → SiH2(OAc)⁺ (rearranged) + H + 2 e⁻ (X = H)", "note": "SiH2(OAc)⁺ has 1 new Si–O contact at a bonding distance (1.75 Å). So this value isn't comparable with an intact ion's.", "ωB97M-V": 9.87, "PBE0-D3(BJ)": 9.82, "r²SCAN-D4": 9.9, "B2GP-PLYP-D3(BJ)": 9.89, "CCSD(T)": 9.99}, {"member": "e⁻ + SiMe3(OAc) → SiMe2(OAc)⁺ + CH3 + 2 e⁻ (X = Me)", "ωB97M-V": 9.13, "PBE0-D3(BJ)": 9.08, "r²SCAN-D4": 8.96, "B2GP-PLYP-D3(BJ)": 9.14, "CCSD(T)": 9.24}, {"member": "e⁻ + SiF3(OAc) → SiF2(OAc)⁺ (rearranged) + F + 2 e⁻ (X = F)", "note": "SiF2(OAc)⁺ has 1 new Si–O contact at a bonding distance (1.72 Å). So this value isn't comparable with an intact ion's.", "ωB97M-V": 13.32, "PBE0-D3(BJ)": 13.21, "r²SCAN-D4": 13.35, "B2GP-PLYP-D3(BJ)": 13.41, "CCSD(T)": 13.49}, {"member": "e⁻ + Si(OMe)3(OAc) → Si(OMe)2(OAc)⁺ + OCH3 + 2 e⁻ (X = OMe, methoxo)", "ωB97M-V": 10.43, "PBE0-D3(BJ)": 10.28, "r²SCAN-D4": 10.3, "B2GP-PLYP-D3(BJ)": 10.53}], "agreement": {"margin": 0.05, "all methods": {"on_each_member's_sign": {"agree": 4, "disagree": 0}, "on_each_pair's_order": {"agree": 6, "disagree": 0}}, "PBE0-D3(BJ) against ωB97M-V": {"on_each_member's_sign": {"agree": 4, "disagree": 0}, "on_each_pair's_order": {"agree": 6, "disagree": 0}, "mean_difference": -0.09, "mean_absolute_difference_as_percent_of_the_mean_size": 0.8, "mean_absolute_difference_in_changes_between_members_as_percent_of_their_mean_size": 2.7}, "r²SCAN-D4 against ωB97M-V": {"on_each_member's_sign": {"agree": 4, "disagree": 0}, "on_each_pair's_order": {"agree": 6, "disagree": 0}, "mean_difference": -0.06, "mean_absolute_difference_as_percent_of_the_mean_size": 0.8, "mean_absolute_difference_in_changes_between_members_as_percent_of_their_mean_size": 5.8}, "B2GP-PLYP-D3(BJ) against ωB97M-V": {"on_each_member's_sign": {"agree": 4, "disagree": 0}, "on_each_pair's_order": {"agree": 6, "disagree": 0}, "mean_difference": 0.055, "mean_absolute_difference_as_percent_of_the_mean_size": 0.5, "mean_absolute_difference_in_changes_between_members_as_percent_of_their_mean_size": 2.6}, "CCSD(T) against ωB97M-V": {"on_each_member's_sign": {"agree": 3, "disagree": 0}, "on_each_pair's_order": {"agree": 3, "disagree": 0}, "mean_difference": 0.133, "mean_absolute_difference_as_percent_of_the_mean_size": 1.2, "mean_absolute_difference_in_changes_between_members_as_percent_of_their_mean_size": 1.4}}}, {"quantity": "the threshold at 0 K of dissociative attachment, with the electron on what remains, in eV", "methods_and_checks": ["A threshold is the least energy that an electron has to bring for the parts at rest, with no barrier or resonance calculated, and a negative one means that the step gives out energy. Single points in PySCF, in a triple-zeta basis with diffuse functions (quadruple zeta for CCSD(T)), on ωB97X-D3(BJ) structures, with a shared spin–orbit shift and, unless the value is vertical, zero-point energy. A member may never have been made. Each ion has the lowest form that any start reached. Other isomers weren't searched for, and may lie lower. Thresholds of attachment aren't checked against measurements."], "members": [{"member": "e⁻ + SiH3(OAc) → SiH2(OAc)⁻ + H (X = H)", "ωB97M-V": 2.21, "PBE0-D3(BJ)": 2.14, "r²SCAN-D4": 2.23, "B2GP-PLYP-D3(BJ)": 2.31, "CCSD(T)": 2.28}, {"member": "e⁻ + SiMe3(OAc) → SiMe2(OAc)⁻ (rearranged) + CH3 (X = Me)", "note": "SiMe2(OAc)⁻ has 1 stretched or broken Si–O bond (3.96 Å). So this value isn't comparable with an intact ion's.", "ωB97M-V": 2.67, "PBE0-D3(BJ)": 2.62, "r²SCAN-D4": 2.52, "B2GP-PLYP-D3(BJ)": 2.66, "CCSD(T)": 2.63}, {"member": "e⁻ + SiF3(OAc) → SiF2(OAc)⁻ + F (X = F)", "ωB97M-V": 4.37, "PBE0-D3(BJ)": 4.34, "r²SCAN-D4": 4.58, "B2GP-PLYP-D3(BJ)": 4.52, "CCSD(T)": 4.58}, {"member": "e⁻ + Si(OMe)3(OAc) → Si(OMe)2(OAc)⁻ (rearranged) + OCH3 (X = OMe, methoxo)", "note": "Si(OMe)2(OAc)⁻ has 1 stretched or broken Si–O bond (3.97 Å). So this value isn't comparable with an intact ion's.", "ωB97M-V": 3.33, "PBE0-D3(BJ)": 3.21, "r²SCAN-D4": 3.26, "B2GP-PLYP-D3(BJ)": 3.51}], "agreement": {"margin": 0.05, "all methods": {"on_each_member's_sign": {"agree": 4, "disagree": 0}, "on_each_pair's_order": {"agree": 6, "disagree": 0}}, "PBE0-D3(BJ) against ωB97M-V": {"on_each_member's_sign": {"agree": 4, "disagree": 0}, "on_each_pair's_order": {"agree": 6, "disagree": 0}, "mean_difference": -0.0675, "mean_absolute_difference_as_percent_of_the_mean_size": 2.1, "mean_absolute_difference_in_changes_between_members_as_percent_of_their_mean_size": 4.1}, "r²SCAN-D4 against ωB97M-V": {"on_each_member's_sign": {"agree": 4, "disagree": 0}, "on_each_pair's_order": {"agree": 6, "disagree": 0}, "mean_difference": 0.0025, "mean_absolute_difference_as_percent_of_the_mean_size": 3.6, "mean_absolute_difference_in_changes_between_members_as_percent_of_their_mean_size": 16.4}, "B2GP-PLYP-D3(BJ) against ωB97M-V": {"on_each_member's_sign": {"agree": 4, "disagree": 0}, "on_each_pair's_order": {"agree": 6, "disagree": 0}, "mean_difference": 0.105, "mean_absolute_difference_as_percent_of_the_mean_size": 3.5, "mean_absolute_difference_in_changes_between_members_as_percent_of_their_mean_size": 8.7}, "CCSD(T) against ωB97M-V": {"on_each_member's_sign": {"agree": 3, "disagree": 0}, "on_each_pair's_order": {"agree": 3, "disagree": 0}, "mean_difference": 0.08, "mean_absolute_difference_as_percent_of_the_mean_size": 3.5, "mean_absolute_difference_in_changes_between_members_as_percent_of_their_mean_size": 11.6}}}]}